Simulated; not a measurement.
{"material": "amorphous Sc₀.₇Hf₀.₃O₁.₆₅ on monolayer WS₂", "family": "amorphous insulators on monolayer channels", "design": {"channel": "WS2", "host": "Sc", "guest": "Hf", "share": 0.3, "nitrogen": 0}, "what": "one periodic stack of amorphous Sc₀.₇Hf₀.₃O₁.₆₅ and monolayer WS₂, with two interfaces", "formula": "Hf13Sc30W12H8O75S24", "method": "A stack is periodic, with one perfect trigonal prismatic sheet of 12 formula units between the two faces of a film of the insulator. The film was melted and quenched alone by the learned potential PET-MAD, with every mass set to 25 u, and four hydrogens on each face, which extra anions balance (two H₂O in an oxide). Restraints kept it within 21 Å, the anions apart, and each hydrogen on an anion near its face. That potential, with D3's dispersion, laid the sheet on the film and set the stack's height. Then r²SCAN+rVV10 relaxed its atoms for up to about eight steps at Γ, and r²SCAN at one other k-point lined up the sheet and the film's middle by the potentials at their atoms. The insulator's edges are medians over 6 cells of the glass alone, which PET-MAD quenched and r²SCAN relaxed. They are from PBE0 with 1/ε∞ of exact exchange, in one snapshot of PET-MAD's zero-point and 300 K vibrations. The sheet is cut from the 2H crystal, as r²SCAN+rVV10 relaxes that. Its edges are the free sheet's in HSE06, each moved as spin–orbit coupling moves r²SCAN's. The code is our DFT code, but for the crystal, the spin–orbit shifts and the glass's ε∞, which are VASP's.", "check_against_measurements": {"summary": "This method failed its check, against 20 barriers for holes by photoemission on MoS₂ and WS₂ of one or more layers. A change of insulator was 1.31 eV off (root mean square), where 0.5 was allowed and predicting no change gives 1.28. The values were 1.0 eV off, and the worst, one each of TiO₂ and ZnO, 2.5 eV. Three changes of channel on silica were 0.95 eV off, against 0.57. Six conduction edges by internal photoemission were from 0.4 eV too low to 1.4 eV too high. These figures are from before hydrogen was tethered to the anions in the melt. The channel's gap, which the barrier for electrons subtracts, is unchecked, as are the density, the permittivity and the bonds.", "properties": {}}, "caveats": ["The barriers rest on the dipoles of the film's faces, which the potential and the assumed amount of hydrogen set, and the standard errors leave that out. The potential feels no long-range field, and nothing keeps a film unpolarised. So a stack's barriers are for the film's middle, between faces whose own can differ by 2 eV. An insulator that is grown on a sheet may meet it quite differently, and its screening of the sheet's gap isn't included.", "A stack has a gap if r²SCAN gives it over 0.3 eV at its one k-point. The others are averaged in, and the mean is unsound if they are the majority.", "By our own rule, a cell is partly crystallised if its cations' strongest Bragg peak is over half a perfect crystal's. Glassy ones have 0.15 to 0.4 of it, and some lie between.", "The hybrid's gaps of these glasses can miss those of real films by about 2 eV either way. Silica's is 9.9 eV against a measured 8.9 (Afanas'ev and Stesmans, 2000).", "The quick quench leaves defects in some films, such as molecules of water, or silicon with under four anions."], "this_stack": {"electron_barrier_ev": 2.112, "hole_barrier_ev": 1.764, "r2scan_gap_at_one_k_point_ev": 2.378}, "mean_of_all_stacks": {"electron_barrier_ev": 2.224, "hole_barrier_ev": 1.654, "percent_with_a_gap": 100.0}, "partly_crystallised": false, "strongest_bragg_peak_of_the_cations": 0.291, "closest_pair_across_without_hydrogen": {"atoms": "S–O", "angstrom": 2.7}, "hydrogens_on_no_anion": 0, "oxygens_with_two_or_more_hydrogens": 1, "quench_ps": 14.4, "structure_from_learned_potential": {"lattice_angstrom": [[10.97, 0.0, 0.0], [-5.485, 9.5, 0.0], [0.0, 0.0, 22.996]], "sites_fractional": [["W", 0.1609, 0.6628, 0.062], ["S", 0.8268, 0.3273, 0.9941], ["S", 0.8292, 0.3282, 0.1305], ["W", 0.3297, 0.994, 0.0648], ["S", 0.9933, 0.6623, 0.9946], ["S", 0.9935, 0.6593, 0.1308], ["W", 0.1618, 0.1622, 0.0631], ["S", 0.829, 0.8282, 0.9952], ["S", 0.8264, 0.8281, 0.1311], ["W", 0.3282, 0.4942, 0.062], ["S", 0.9943, 0.1608, 0.9948], ["S", 0.9941, 0.1627, 0.1297], ["W", 0.4943, 0.8277, 0.0633], ["S", 0.1622, 0.4961, 0.9942], ["S", 0.1615, 0.4969, 0.1281], ["W", 0.4942, 0.3278, 0.0629], ["S", 0.1625, 0.9916, 0.9986], ["S", 0.1608, 0.9956, 0.1317], ["W", 0.6609, 0.6608, 0.0628], ["S", 0.3273, 0.3266, 0.9945], ["S", 0.3273, 0.3286, 0.1305], ["W", 0.8268, 0.9939, 0.0627], ["S", 0.4951, 0.6619, 0.9946], ["S", 0.4928, 0.6596, 0.1305], ["W", 0.6613, 0.161, 0.0629], ["S", 0.329, 0.8299, 0.9952], ["S", 0.3269, 0.8258, 0.1316], ["W", 0.8272, 0.494, 0.0624], ["S", 0.4932, 0.1597, 0.9954], ["S", 0.4961, 0.1625, 0.1317], ["W", 0.9929, 0.826, 0.0642], ["S", 0.6604, 0.4942, 0.9948], ["S", 0.661, 0.4946, 0.1308], ["W", 0.9942, 0.3288, 0.0619], ["S", 0.6602, 0.9938, 0.9951], ["S", 0.6617, 0.9951, 0.131], ["O", 0.3033, 0.4855, 0.3848], ["Hf", 0.9665, 0.8215, 0.7767], ["O", 0.7574, 0.5725, 0.6055], ["O", 0.558, 0.7732, 0.3718], ["Hf", 0.6086, 0.5869, 0.6708], ["Sc", 0.482, 0.3906, 0.5325], ["Sc", 0.4942, 0.6976, 0.5602], ["Hf", 0.912, 0.237, 0.5934], ["O", 0.2647, 0.2649, 0.5391], ["O", 0.6163, 0.7762, 0.2608], ["O", 0.3917, 0.9518, 0.3753], ["O", 0.1088, 0.6846, 0.3673], ["O", 0.8056, 0.2577, 0.6597], ["Sc", 0.3117, 0.6014, 0.739], ["O", 0.8431, 0.3656, 0.5513], ["Sc", 0.2611, 0.8204, 0.3073], ["O", 0.2342, 0.2148, 0.4216], ["O", 0.1125, 0.5047, 0.7623], ["Sc", 0.3157, 0.8863, 0.543], ["Sc", 0.2443, 0.3719, 0.6107], ["O", 0.9813, 0.1692, 0.4721], ["O", 0.6725, 0.0571, 0.3426], ["O", 0.7609, 0.3005, 0.7854], ["O", 0.2978, 0.1309, 0.7395], ["Sc", 0.4499, 0.6265, 0.3067], ["Sc", 0.0139, 0.2099, 0.2832], ["Sc", 0.9917, 0.1501, 0.8574], ["O", 0.5733, 0.803, 0.4856], ["O", 0.2136, 0.2575, 0.8105], ["O", 0.1526, 0.9209, 0.8169], ["O", 0.4356, 0.8308, 0.5953], ["O", 0.5445, 0.5043, 0.3695], ["O", 0.7857, 0.1026, 0.8664], ["Sc", 0.2972, 0.1259, 0.8352], ["Sc", 0.1464, 0.0491, 0.5628], ["O", 0.1319, 0.096, 0.8936], ["O", 0.5034, 0.6976, 0.6805], ["Sc", 0.3445, 0.0917, 0.4283], ["O", 0.7374, 0.9682, 0.6741], ["Sc", 0.9763, 0.6878, 0.6507], ["Sc", 0.8188, 0.6991, 0.5274], ["Hf", 0.0398, 0.951, 0.2995], ["O", 0.0785, 0.6286, 0.599], ["O", 0.8551, 0.6288, 0.8085], ["O", 0.7052, 0.7866, 0.5808], ["O", 0.8796, 0.8468, 0.3525], ["Hf", 0.4072, 0.1749, 0.6568], ["O", 0.4607, 0.012, 0.4856], ["O", 0.9886, 0.0028, 0.7127], ["Sc", 0.6468, 0.1924, 0.5059], ["O", 0.864, 0.499, 0.7032], ["O", 0.6395, 0.5524, 0.4818], ["O", 0.9056, 0.0041, 0.2585], ["O", 0.3187, 0.4195, 0.7142], ["O", 0.4005, 0.9769, 0.2591], ["O", 0.5985, 0.566, 0.7582], ["O", 0.5042, 0.2696, 0.4719], ["O", 0.4615, 0.4997, 0.6039], ["O", 0.2264, 0.1927, 0.6438], ["O", 0.4295, 0.0425, 0.83], ["Sc", 0.7496, 0.9178, 0.3236], ["O", 0.4738, 0.2338, 0.3577], ["O", 0.0958, 0.8102, 0.7145], ["Hf", 0.882, 0.2372, 0.4084], ["O", 0.3919, 0.4387, 0.269], ["O", 0.9295, 0.1002, 0.3645], ["O", 0.8982, 0.9406, 0.8203], ["O", 0.7242, 0.0915, 0.5622], ["O", 0.9743, 0.3473, 0.3324], ["O", 0.986, 0.8429, 0.5927], ["O", 0.0609, 0.3048, 0.6669], ["O", 0.1388, 0.368, 0.2324], ["O", 0.5216, 0.3366, 0.8226], ["Sc", 0.1924, 0.3505, 0.4719], ["O", 0.3821, 0.5878, 0.8211], ["O", 0.2851, 0.6524, 0.2967], ["Sc", 0.0221, 0.0309, 0.4225], ["Sc", 0.1413, 0.5232, 0.3618], ["Sc", 0.0924, 0.7808, 0.4356], ["O", 0.0532, 0.4271, 0.4433], ["Hf", 0.525, 0.8983, 0.6769], ["Hf", 0.1474, 0.2085, 0.7254], ["Sc", 0.7329, 0.3845, 0.6273], ["O", 0.5817, 0.3766, 0.6893], ["O", 0.35, 0.7927, 0.728], ["Sc", 0.3452, 0.3229, 0.3458], ["Hf", 0.0397, 0.5379, 0.5219], ["O", 0.1453, 0.9566, 0.3771], ["Sc", 0.5387, 0.9239, 0.4195], ["O", 0.8135, 0.7407, 0.6957], ["O", 0.0692, 0.3817, 0.8672], ["O", 0.8892, 0.8802, 0.4795], ["Sc", 0.6317, 0.4054, 0.4127], ["O", 0.1018, 0.8299, 0.2549], ["Sc", 0.8091, 0.9967, 0.759], ["Sc", 0.5248, 0.0991, 0.315], ["O", 0.7504, 0.3159, 0.4286], ["Hf", 0.8678, 0.9083, 0.6387], ["Sc", 0.7798, 0.974, 0.5114], ["Hf", 0.9354, 0.359, 0.7282], ["Hf", 0.6363, 0.1134, 0.8239], ["Hf", 0.704, 0.4567, 0.773], ["O", 0.1684, 0.1642, 0.2998], ["O", 0.2085, 0.7194, 0.4884], ["Sc", 0.5139, 0.6165, 0.4327], ["O", 0.1066, 0.3947, 0.5558], ["O", 0.6184, 0.9783, 0.7662], ["O", 0.9342, 0.6307, 0.4845], ["O", 0.5468, 0.2669, 0.585], ["O", 0.96, 0.0753, 0.5829], ["Sc", 0.2901, 0.9289, 0.752], ["Sc", 0.4146, 0.4283, 0.7946], ["O", 0.3828, 0.5256, 0.5019], ["O", 0.9602, 0.199, 0.7697], ["O", 0.2914, 0.0139, 0.6001], ["O", 0.4676, 0.0488, 0.6908], ["O", 0.1891, 0.967, 0.4903], ["O", 0.7175, 0.0731, 0.4535], ["H", 0.1485, 0.46, 0.2333], ["H", 0.6465, 0.7777, 0.2215], ["H", 0.3048, 0.4051, 0.2458], ["H", 0.1523, 0.8717, 0.2192], ["H", 0.3231, 0.5794, 0.8536], ["H", 0.0846, 0.9997, 0.9067], ["H", 0.0878, 0.4332, 0.8292], ["H", 0.0209, 0.4147, 0.8921]]}, "structure_after_r2scan": {"lattice_angstrom": [[10.97, 0.0, 0.0], [-5.485, 9.5, 0.0], [0.0, 0.0, 22.996]], "sites_fractional": [["W", 0.1151, 0.6571, 0.0633], ["S", 0.7815, 0.3221, 0.9946], ["S", 0.7826, 0.3219, 0.1314], ["W", 0.2836, 0.9888, 0.0655], ["S", 0.948, 0.657, 0.9955], ["S", 0.9474, 0.6525, 0.1327], ["W", 0.1165, 0.1562, 0.0646], ["S", 0.7833, 0.822, 0.9958], ["S", 0.7799, 0.8224, 0.1321], ["W", 0.2822, 0.489, 0.0634], ["S", 0.9516, 0.1554, 0.995], ["S", 0.9484, 0.157, 0.1314], ["W", 0.4491, 0.8223, 0.0639], ["S", 0.1164, 0.4916, 0.9953], ["S", 0.1148, 0.4908, 0.1302], ["W", 0.449, 0.3223, 0.0632], ["S", 0.1144, 0.9845, 1.0], ["S", 0.1156, 0.9895, 0.1337], ["W", 0.6149, 0.6553, 0.0635], ["S", 0.2815, 0.3217, 0.9953], ["S", 0.2841, 0.3234, 0.1316], ["W", 0.7823, 0.9893, 0.0632], ["S", 0.4488, 0.6559, 0.9952], ["S", 0.4479, 0.6546, 0.132], ["W", 0.6154, 0.1553, 0.0634], ["S", 0.2832, 0.8242, 0.9958], ["S", 0.2823, 0.8205, 0.1326], ["W", 0.7819, 0.4886, 0.0633], ["S", 0.447, 0.1539, 0.9954], ["S", 0.4511, 0.1577, 0.1325], ["W", 0.9471, 0.82, 0.0658], ["S", 0.6154, 0.4892, 0.995], ["S", 0.6153, 0.4887, 0.1317], ["W", 0.949, 0.3228, 0.0627], ["S", 0.6149, 0.9882, 0.9951], ["S", 0.6162, 0.9895, 0.132], ["O", 0.3157, 0.4854, 0.3863], ["Hf", 0.9805, 0.8242, 0.7769], ["O", 0.7684, 0.5735, 0.6055], ["O", 0.5712, 0.7751, 0.3717], ["Hf", 0.6203, 0.5876, 0.6704], ["Sc", 0.4951, 0.3907, 0.5322], ["Sc", 0.5077, 0.6996, 0.5606], ["Hf", 0.9246, 0.2378, 0.5935], ["O", 0.2773, 0.2652, 0.5384], ["O", 0.6315, 0.7725, 0.261], ["O", 0.4067, 0.9549, 0.3749], ["O", 0.1239, 0.6875, 0.369], ["O", 0.8187, 0.2602, 0.6595], ["Sc", 0.3229, 0.6036, 0.7361], ["O", 0.8532, 0.3634, 0.5504], ["Sc", 0.2747, 0.8213, 0.3085], ["O", 0.247, 0.2151, 0.4214], ["O", 0.1245, 0.5071, 0.76], ["Sc", 0.3318, 0.8918, 0.5422], ["Sc", 0.2568, 0.3723, 0.6098], ["O", 0.9946, 0.1702, 0.4714], ["O", 0.6859, 0.0592, 0.3423], ["O", 0.7739, 0.303, 0.786], ["O", 0.3106, 0.132, 0.7389], ["Sc", 0.464, 0.6258, 0.307], ["Sc", 0.0252, 0.2094, 0.2832], ["Sc", 0.0038, 0.151, 0.8563], ["O", 0.5868, 0.8049, 0.4855], ["O", 0.2266, 0.2606, 0.8091], ["O", 0.1658, 0.924, 0.8172], ["O", 0.4495, 0.8345, 0.5945], ["O", 0.5555, 0.5067, 0.3686], ["O", 0.7977, 0.1047, 0.8664], ["Sc", 0.3136, 0.1311, 0.8337], ["Sc", 0.1588, 0.0497, 0.5624], ["O", 0.1503, 0.103, 0.8937], ["O", 0.5165, 0.7002, 0.678], ["Sc", 0.358, 0.0924, 0.4277], ["O", 0.7515, 0.9708, 0.6735], ["Sc", 0.986, 0.6876, 0.6516], ["Sc", 0.831, 0.7, 0.5278], ["Hf", 0.0537, 0.9517, 0.2992], ["O", 0.0797, 0.6168, 0.6012], ["O", 0.8672, 0.6312, 0.8088], ["O", 0.7195, 0.7887, 0.5802], ["O", 0.895, 0.8523, 0.3531], ["Hf", 0.4204, 0.1769, 0.6568], ["O", 0.4756, 0.015, 0.4846], ["O", 0.0021, 0.004, 0.7127], ["Sc", 0.6615, 0.1949, 0.5055], ["O", 0.8729, 0.4993, 0.7038], ["O", 0.6512, 0.5533, 0.4814], ["O", 0.9191, 0.0035, 0.2579], ["O", 0.3337, 0.4224, 0.7139], ["O", 0.4115, 0.9788, 0.2592], ["O", 0.6106, 0.5667, 0.7576], ["O", 0.5164, 0.271, 0.4712], ["O", 0.474, 0.5001, 0.6035], ["O", 0.2396, 0.1946, 0.6433], ["O", 0.4422, 0.0436, 0.8287], ["Sc", 0.7619, 0.9191, 0.3233], ["O", 0.4868, 0.236, 0.3576], ["O", 0.1082, 0.8111, 0.7149], ["Hf", 0.8952, 0.2395, 0.4082], ["O", 0.3979, 0.4366, 0.2688], ["O", 0.9389, 0.1008, 0.364], ["O", 0.9138, 0.9452, 0.8204], ["O", 0.7367, 0.091, 0.5623], ["O", 0.9919, 0.3491, 0.3327], ["O", 0.9985, 0.843, 0.593], ["O", 0.0745, 0.3069, 0.6664], ["O", 0.1432, 0.3666, 0.2296], ["O", 0.5307, 0.3376, 0.8223], ["Sc", 0.2055, 0.3517, 0.4713], ["O", 0.3948, 0.5954, 0.8181], ["O", 0.299, 0.653, 0.2978], ["Sc", 0.0344, 0.033, 0.421], ["Sc", 0.1558, 0.5255, 0.363], ["Sc", 0.1028, 0.7818, 0.4371], ["O", 0.0654, 0.4291, 0.4438], ["Hf", 0.539, 0.902, 0.6757], ["Hf", 0.1606, 0.2106, 0.7246], ["Sc", 0.7455, 0.3857, 0.6268], ["O", 0.5939, 0.3772, 0.6889], ["O", 0.3655, 0.7965, 0.7274], ["Sc", 0.3569, 0.3232, 0.3462], ["Hf", 0.0508, 0.5371, 0.522], ["O", 0.1601, 0.9578, 0.3766], ["Sc", 0.5537, 0.9268, 0.4194], ["O", 0.8259, 0.7421, 0.696], ["O", 0.0788, 0.3805, 0.8661], ["O", 0.9069, 0.8827, 0.4799], ["Sc", 0.6432, 0.4069, 0.4122], ["O", 0.1138, 0.8273, 0.2557], ["Sc", 0.8208, 0.9965, 0.7584], ["Sc", 0.538, 0.1014, 0.315], ["O", 0.762, 0.317, 0.4276], ["Hf", 0.8812, 0.9097, 0.6386], ["Sc", 0.7937, 0.9751, 0.5114], ["Hf", 0.9465, 0.3597, 0.7284], ["Hf", 0.6487, 0.1154, 0.8234], ["Hf", 0.7171, 0.4593, 0.7726], ["O", 0.1791, 0.1645, 0.3008], ["O", 0.2192, 0.7205, 0.4905], ["Sc", 0.5254, 0.618, 0.433], ["O", 0.1186, 0.3945, 0.5553], ["O", 0.6326, 0.9824, 0.7654], ["O", 0.9455, 0.6302, 0.4853], ["O", 0.5597, 0.2679, 0.5843], ["O", 0.9734, 0.0766, 0.5829], ["Sc", 0.3028, 0.9305, 0.7517], ["Sc", 0.4272, 0.4342, 0.7957], ["O", 0.3946, 0.527, 0.5022], ["O", 0.9714, 0.1993, 0.7688], ["O", 0.3043, 0.0159, 0.6], ["O", 0.4816, 0.0515, 0.69], ["O", 0.2047, 0.968, 0.4903], ["O", 0.732, 0.0751, 0.4535], ["H", 0.1594, 0.4605, 0.2359], ["H", 0.6723, 0.7736, 0.2238], ["H", 0.3106, 0.4029, 0.2459], ["H", 0.1661, 0.8646, 0.22], ["H", 0.3703, 0.6278, 0.8525], ["H", 0.103, 0.003, 0.9008], ["H", 0.1074, 0.4348, 0.8288], ["H", 0.0198, 0.4089, 0.886]]}, "definitions": "The barrier for holes is the channel's valence edge less the insulator's, and that for electrons is the insulator's conduction edge less the channel's. By our own rule, the glass's valence edge passes over one filled level for every 20 anions, which in oxides usually puts it 0.2 to 0.7 eV under the highest, and with nitrogen can put it further. Its conduction edge passes over up to as many empty levels that are spread over fewer than ten atoms.", "run_times": ["r²SCAN and HSE06 on the channel in our DFT code, 2 runs (3 to 12 atoms): 22 to 28 s each on 16 vCPUs (AMD EPYC, Intel Xeon).", "melt, quench and vibrations of the glass with PET-MAD, 6 runs (106 atoms): 2,144 to 2,496 s each on 4 vCPUs (AMD EPYC).", "r²SCAN relaxation of the glass in our DFT code, 6 runs (106 atoms): 123 to 432 s each on 16 vCPUs (AMD EPYC).", "levels of the glass in our DFT code, once with HSE06 and twice with dielectric-dependent PBE0, 6 runs (106 atoms): 331 to 593 s each on 16 vCPUs (AMD EPYC).", "melt and quench of the film with PET-MAD, 16 runs (126 atoms): 1,085 to 2,797 s each on 4 vCPUs (AMD EPYC, Intel Xeon).", "relaxation of the sheet on the film with PET-MAD and D3, 16 runs (162 atoms): 327 to 798 s each on 4 vCPUs (AMD EPYC, Intel Xeon).", "r²SCAN+rVV10 relaxation of the stack in our DFT code, 16 runs (162 atoms): 75 to 151 s each on 16 vCPUs (AMD EPYC, Intel Xeon)."]}